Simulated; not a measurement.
{"formula": "AgAlSe2", "space_group": "I-42d", "property": "the band gap in the modified Becke–Johnson potential, a semilocal stand-in for a hybrid", "method": {"name": "the mBJ potential, starting from the crystal as relaxed in r²SCAN", "program": "VASP 6.6.1", "run_in": "mBJ", "in_general": "Tran and Blaha's potential (2009) is made for gaps. It is self-consistent on the ground state's structure and magnetic order, without spin–orbit coupling. In our tests against measured gaps, it erred by 0.2 eV without bias for 29 common s–p semiconductors, where r²SCAN was 0.55 too low. mBJ averaged 0.7 too low for wide-gap insulators, 0.4 for empty d shells and 1.3 for copper(I). Open d shells can be far off. VASP gives the potential and its levels, and our own scripts find the band edges.", "caveats": ["The authors of mBJ fitted its two parameters to the measured band gaps of 23 solids, and this crystal may have been among them."]}, "values": {"band_gap_in_mBJ_in_eV": 2.4, "excess_of_the_least_direct_gap_over_the_band_gap_in_mBJ_in_eV": 0}, "structure": {"cell": {"a": 6, "c": 10.939}, "sites": [["Ag", "4a", 0, 0, 0], ["Al", "4b", 0, 0, 0.5], ["Se", "8d", 0.2876, 0.25, 0.125]], "relaxed_in": "r²SCAN", "starting_structure": "a measured one from the Crystallography Open Database"}, "notes_on_the_results": {"notes": ["Band gap in mBJ, by VASP, on the structure that r²SCAN gave: 2.40 eV, direct, at Γ.", "The potential's strength c, which follows from the cell's mean of |∇ρ|/ρ, is 1.25. Becke and Johnson's own potential has c = 1.", "Band gap in r²SCAN itself, by our DFT code in the ground state: 1.79 eV, direct, at Γ."]}, "run_times": {"this_calculation": ["VASP, mBJ ground state and band-edge search (8 atoms, 75 k-points): 91 s on 16 vCPUs (Intel Xeon)."]}}